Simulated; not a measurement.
{"formula": "Ti3NbB4", "space_group": "Amm2", "property": "plasma frequency and Fermi velocity", "method": {"name": "r²SCAN", "program": "The DFT code and BoltzTraP2 26.3.1", "known_error": "In our tests on 28 metals, its plasma frequencies missed the measured ones by 13% in the median and were mostly too high, most of all in the magnets Fe and FeSn, at 1.7 and 2.6 times the measured."}, "notes": ["BoltzTraP2 interpolated the bands from 972 irreducible k-points. The sums over the Fermi surface are at 300 K, without spin–orbit coupling. The plasma frequency is Drude's, unscreened. All electrons are taken to have one mean free path λ, which isn't calculated. Correlations that make electrons heavier are left out."], "structure": {"cell": {"a": 6.14, "b": 3.284, "c": 8.563}, "sites": [["Ti", "2a", 0, 0, 0], ["Ti", "4c", 0.247, 0, 0.2895], ["Nb", "2b", 0.5, 0, 1.0002], ["B", "2a", 0, 0, 0.7014], ["B", "2b", 0.5, 0, 0.7052], ["B", "4c", 0.2479, 0, 0.5873]], "relaxed_in": "r²SCAN", "starting_structure": "a calculated one, made by putting other elements into a structure from the Materials Project or the Crystallography Open Database and relaxing it with the learned potential PET-OMat"}, "values": {"plasma_frequency_eV": 4.45, "rms_fermi_velocity_1e5_m_per_s": 4.31, "resistivity_times_mean_free_path_1e-16_ohm_m2": 11.0, "lowest_plasma_frequency_eV": 3.43, "highest_plasma_frequency_eV": 5.92, "resistivity_times_mean_free_path_along_best_axis_1e-16_ohm_m2": 6.24, "resistivity_times_mean_free_path_along_worst_axis_1e-16_ohm_m2": 18.6}, "ground_state": {"method": "r²SCAN", "program": "dft", "energy_above_hull_meV_per_atom": 1, "magnetic_order": "none"}, "notes_on_the_results": {"notes": ["The plasma frequency is 5.92 eV along a, 3.54 along c and 3.43 along b, with a root mean square of 4.45. On their own k-mesh, these sums have 0.44 states per eV and atom at the Fermi level.", "The resistivity times λ is 6.24 × 10⁻¹⁶ Ω m² along a, 16.9 along c and 18.6 along b, with a harmonic mean of 11.0."]}, "run_times": {"this_property": ["r²SCAN single point with band energies (8 atoms, 540 k-points, bands at 168 k-points): 17 s on 4 vCPUs (AMD EPYC).", "r²SCAN single point with band energies, 4 runs (8 atoms, 540 k-points): from 8 s (bands at 380 k-points) to 14 s (bands at 972 k-points) on 16 vCPUs (AMD EPYC), summing to 44 s.", "BoltzTraP2, band interpolation and Boltzmann transport, 3 runs (8 atoms, 4 bands): from 4 s (168 irreducible k-points) to 7 s (972 irreducible k-points) on 4 vCPUs (AMD EPYC), summing to 15 s.", "Together these used 14 vCPU-minutes."]}}